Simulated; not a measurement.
{"formula": "HfSnF6", "space_group": "C2/m", "property": "electric field gradients and quadrupole couplings", "method": {"name": "r²SCAN", "program": "dft", "known_error": "In our tests on 74 crystals, 83 quadrupole couplings of various elements lay typically 10% from the measured ones, and within 25% four times in five, though small ones can be far off."}, "notes": ["The gradients are for atoms at rest. Vzz is the tensor's principal value of largest size. A coupling is the size of eQVzz/h, for the isotope's tabulated quadrupole moment Q (Stone, IAEA, INDC(NDS)-0833, 2021). A site's number counts its element's sites in the structure's order.", "Spin–orbit coupling is left out, which can move the gradients at and beside Hf and Sn. In our tests it moved some heavy elements' by next to nothing, and Bi's in Bi₂Se₃ by over half.", "The remaining notes are on the crystal's structure and ground state.", "The gap of a halide in r²SCAN is typically 25 to 35% too narrow, by our tests.", "With spin–orbit coupling a gap in r²SCAN is usually too narrow, so it needn't be nearer the real one than the gap without."], "caution": "The crystal's structure or ground state is in some doubt; see the notes after the results.", "values": {"sites": {"Hf": {"Vzz_1e21_V_per_m2": 0.18, "asymmetry": 0.13, "Vzz_axis": "along c", "isotope": "177Hf", "quadrupole_coupling_size_MHz": 14.7, "highest_NQR_line_MHz": 3.14}, "Sn": {"Vzz_1e21_V_per_m2": 0.144, "asymmetry": 0.06}, "F1": {"Vzz_1e21_V_per_m2": 5.64, "asymmetry": 0.08}, "F2": {"Vzz_1e21_V_per_m2": 5.82, "asymmetry": 0.03}}}, "structure": {"cell": {"a": 10.568, "b": 6.23, "c": 6.101, "beta": 125.18}, "sites": [["Hf", "2a", 0, 0, 0], ["Sn", "2d", 0, 0.5, 0.5], ["F", "4i", 0.2268, 0, 0.1563], ["F", "8j", 0.0351, 0.2275, 0.262]], "relaxed_in": "r²SCAN", "starting_structure": "a calculated one from the Alexandria database"}, "ground_state": {"method": "r²SCAN", "program": "dft", "energy_above_hull_meV_per_atom": 75, "magnetic_order": "none"}, "notes_on_the_results": {"notes": ["The remaining notes are on the crystal's structure and ground state.", "The crystal's relaxation moved far from the starting structure.", "The crystal lies 75 meV per atom above another structure of this formula, one built by analogy with a form of ZrSnF₆, in space group P2/c."]}, "run_times": {"this_property": ["r²SCAN single point with electric field gradients (8 atoms, 6×6×6 k-mesh): 9 s on 4 vCPUs (AMD EPYC)."]}}